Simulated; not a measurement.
{"formula": "BaY2PdSe4", "space_group": "Cmcm", "property": "electric field gradients and quadrupole couplings", "method": {"name": "r²SCAN+rVV10", "program": "dft", "known_error": "In our tests on 74 crystals, 83 quadrupole couplings of various elements lay typically 10% from the measured ones, and within 25% four times in five, though small ones can be far off."}, "notes": ["The gradients are for atoms at rest. Vzz is the tensor's principal value of largest size. A coupling is the size of eQVzz/h, for the isotope's tabulated quadrupole moment Q (Stone, IAEA, INDC(NDS)-0833, 2021). A site's number counts its element's sites in the structure's order."], "caution": "Some of these results are doubtful; see the notes after them.", "values": {"sites": {"Ba": {"Vzz_1e21_V_per_m2": 5.74, "asymmetry": 0.07, "Vzz_axis": "along c", "isotope": "137Ba", "quadrupole_coupling_size_MHz": 32.8, "highest_NQR_line_MHz": 16.4}, "Y": {"Vzz_1e21_V_per_m2": 2.31, "asymmetry": 0.87}, "Pd": {"Vzz_1e21_V_per_m2": null}, "Se1": {"Vzz_1e21_V_per_m2": -5.16, "asymmetry": 0.68}, "Se2": {"Vzz_1e21_V_per_m2": -7.93, "asymmetry": 0.64}, "Se3": {"Vzz_1e21_V_per_m2": 8.72, "asymmetry": 0.15}}}, "structure": {"cell": {"a": 4.157, "b": 13.868, "c": 14.262}, "sites": [["Ba", "4c", 0, 0.1182, 0.25], ["Y", "8f", 0, 0.367, 0.0718], ["Pd", "4c", 0, 0.8439, 0.25], ["Se", "4a", 0, 0, 0], ["Se", "4c", 0, 0.4508, 0.25], ["Se", "8f", 0, 0.2706, 0.6082]], "relaxed_in": "r²SCAN+rVV10", "starting_structure": "a calculated one from the Alexandria database"}, "ground_state": {"method": "r²SCAN+rVV10", "program": "dft", "energy_above_hull_meV_per_atom": 50, "magnetic_order": "none"}, "notes_on_the_results": {"notes": ["In 10²¹ V/m², Vzz comes out as +4.07 (asymmetry 0.12) at Pd. That isn't given as a value, since it's what is left of large parts that cancel, on which our codes have disagreed.", "Where the asymmetry is near 1, Vzz's sign and axis say little.", "The remaining notes are on the crystal's structure and ground state.", "At its size, the gap in r²SCAN+rVV10 is typically 20 to 40% too narrow, by our tests, and can be under half the real one."]}, "run_times": {"this_property": ["r²SCAN+rVV10 single point with electric field gradients (16 atoms, 96 k-points): 14 s on 16 vCPUs (AMD EPYC)."]}}